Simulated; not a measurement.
{"formula": "C7H12O4", "space_group": "P-1", "property": "orbital make-up of the electronic states", "method": {"name": "r²SCAN+rVV10, with Löwdin's projections of the states", "program": "our DFT code", "known_error": "In our tests on 61 crystals, our DFT code and VASP agreed within 0.05 eV on a centre and 1 point on a share nine times in ten, but another choice of orbitals often changes a share by 10 to 60% of itself, and typically moves a centre by 0.1 eV, or by 0.3 for an early metal's d and 0.7 for a metal's p."}, "notes": ["Our DFT code projects the states on free atoms' orbitals, made orthogonal by Löwdin's method, and our own script averages over energy, so counts and shares are approximate.", "A shell's centre is the mean energy of the middle 80% of its filled states, over all its element's atoms, and its marks are the means around their 10% and 90% points. Its count includes its share of the bonds, so a formally empty shell has one too.", "What a shell has below the lowest energy that is counted, as in the 2s bands of N, O and F, is left out, so its count can be short.", "Energies are from the valence-band top, and states are counted down to −12 eV. A shell may have gaps between its marks, so its centre is a mean and needn't be a level. Weight in a distant band can pull a mark far out, and the centre too.", "The shares of the highest filled and the lowest empty state are means over any states that are degenerate with them. Those within 0.3 eV can differ, since a flatter band nearby can outweigh that state.", "The rest of the states lies in shells that aren't named, such as most elements' outer s, or in no orbital, as between the atoms.", "The remaining notes are on the crystal's structure and ground state.", "In a crystal of molecules, the gap in r²SCAN+rVV10 was typically 35 to 45% narrower than by G₀W₀ in our tests."], "structure": {"cell": {"a": 6.72, "b": 6.7, "c": 8.303, "alpha": 82.55, "beta": 84.46, "gamma": 79.72}, "sites": [["C", "2i", -0.0095, 0.2193, 0.2284], ["C", "2i", 0.0286, 0.373, 0.3367], ["C", "2i", 0.1526, 0.9154, 0.6827], ["C", "2i", 0.1665, 0.5181, 0.2483], ["C", "2i", 0.1903, 0.0968, 0.1631], ["C", "2i", 0.3279, 0.2413, 0.0722], ["C", "2i", 0.3571, 0.4009, 0.1748], ["H", "2i", 0.0907, 0.6997, 0.8762], ["H", "2i", 0.1009, 0.2898, 0.4437], ["H", "2i", 0.1143, 0.5387, 0.6201], ["H", "2i", 0.0877, 0.6139, 0.1484], ["H", "2i", 0.1618, 0.9931, 0.0802], ["H", "2i", 0.2021, 0.62, 0.3298], ["H", "2i", 0.2836, 0.1439, 0.6996], ["H", "2i", 0.2667, 0.0057, 0.2652], ["H", "2i", 0.2555, 0.3217, 0.9637], ["H", "2i", 0.4526, 0.3911, 0.6689], ["H", "2i", 0.4623, 0.7707, 0.4542], ["H", "2i", 0.4761, 0.1597, 0.032], ["O", "2i", 0.1858, 0.0586, 0.7666], ["O", "2i", 0.2323, 0.8931, 0.5459], ["O", "2i", 0.4146, 0.2923, 0.6046], ["O", "2i", 0.4739, 0.5695, 0.802]], "relaxed_in": "r²SCAN+rVV10", "starting_structure": "a measured one from the Crystallography Open Database"}, "values": {"filled_shells": {"C 2p": {"electrons_per_atom": 2.7, "centre_eV": -4.45, "lower_mark_eV": -8.4, "upper_mark_eV": -1.7}, "H 1s": {"electrons_per_atom": 0.6, "centre_eV": -4.87, "lower_mark_eV": -9.3, "upper_mark_eV": -1.9}, "O 2p": {"electrons_per_atom": 4.7, "centre_eV": -3.54, "lower_mark_eV": -7.6, "upper_mark_eV": -0.5}}, "shares_within_0.3_eV_of_the_valence_band_top_percent": {"O 2p": 62, "C 2p": 29, "H 1s": 7, "the rest": 3}, "shares_within_0.3_eV_of_the_conduction_band_bottom_percent": {"C 2p": 55, "O 2p": 26, "H 1s": 13, "the rest": 7}, "shares_of_the_highest_filled_state_percent": {"O 2p": 60, "C 2p": 30, "H 1s": 7, "the rest": 3}, "shares_of_the_lowest_empty_state_percent": {"C 2p": 55, "O 2p": 25, "H 1s": 12, "the rest": 7}}, "ground_state": {"method": "r²SCAN+rVV10", "program": "our DFT code", "energy_above_hull_meV_per_atom": 111, "magnetic_order": "none"}, "notes_on_the_results": {"notes": ["The remaining notes are on the crystal's structure and ground state.", "Its volume ends 10% smaller and its cell's b ends 7% shorter than in the measured structure from which it began. The calculation leaves out thermal and zero-point expansion."]}, "run_times": {"this_property": ["Our DFT code, r²SCAN+rVV10 single point with density of states (46 atoms, 48 k-points, 567-point k-mesh for the density of states): 2.9 min on 16 vCPUs (Intel Xeon)."]}}